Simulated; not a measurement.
{"formula": "Zr5Si4", "space_group": "P4_12_12", "property": "electron–phonon coupling and superconductivity", "method": {"name": "Harmonic phonons and their coupling to the electrons by linear response in r²SCAN, without spin–orbit coupling, and then the isotropic Eliashberg equations, with an assumed μ* of 0.13, the conventional value (arXiv:cond-mat/9604124), which we take at the phonons' root mean square energy", "program": "dft", "known_error": "In our tests on 39 superconductors it gave 0.3 to 5.5 times the measured transition temperature, and typically 1.3 times, on 20 its λ was typically 1.5 times the value inferred from experiment, and a few metals that hardly superconduct, or don't, got transitions of up to 12 K."}, "notes": ["The mesh of phonons stands for a supercell 13 Å wide. The electrons' smearing of 0.4 eV, with which the phonons were calculated, can hide a weak charge-density wave. For the sums over the Fermi surface, the phonons and their coupling were interpolated onto a much denser mesh.", "A transition temperature of zero means that none was found down to 0.1 K.", "Our own script gets the gap at 0 K, which is Δ and not 2Δ, from the isotropic transition by Mitrović's fit, the coherence length from that gap, and the penetration depth from λ and the plasma energy, as means over directions for a crystal without defects."], "caution": "Some of these results are doubtful; see the notes after them.", "values": {"electron_phonon_coupling_lambda": 0.36, "lambda_by_the_element_that_moves": {"Zr": 0.25, "Si": 0.11}, "three_lowest_branches_share_of_lambda_percent": 4, "most_strongly_coupled_share_of_the_zone_that_gives_half_of_lambda_percent": 49, "superconducting_temperature_K": 0.18, "superconducting_temperature_at_other_mu_star_K": {"0.10": 0.53, "0.16": 0}, "superconducting_temperature_anisotropic_K": 0.2, "superconducting_temperature_by_mcmillans_formula_K": 0.21, "superconducting_temperature_by_allen_and_dynes_formula_K": 0.21, "superconducting_gap_meV": 0.028, "london_penetration_depth_nm": 100, "coherence_length_nm": 1400, "sommerfeld_coefficient_with_phonon_enhancement_mJ_per_K2_per_mol_of_formula_units": 15, "states_of_both_spins_at_fermi_level_per_eV_per_atom": 0.53, "plasma_energy_eV": 2.3, "root_mean_square_fermi_speed_1e6_m_per_s": 0.26, "coupling_weighted_logarithmic_mean_phonon_energy_meV": 22, "coupling_weighted_root_mean_square_phonon_energy_meV": 26, "lambda_times_mean_square_phonon_energy_meV2": 240, "phonon_energy_below_which_half_of_lambda_lies_meV": 20, "highest_phonon_energy_meV": 50}, "structure": {"cell": {"a": 7.14, "c": 13.063}, "sites": [["Zr", "4a", 0.1758, 0.1758, 0], ["Zr", "8b", 0.0009, 0.6485, 0.714], ["Zr", "8b", 0.0012, 0.855, 0.1233], ["Si", "8b", 0.052, 0.3, 0.8116], ["Si", "8b", 0.1479, 0.7951, 0.9279]], "relaxed_in": "r²SCAN", "starting_structure": "a calculated one from the Materials Project"}, "ground_state": {"method": "r²SCAN", "program": "dft", "energy_above_hull_meV_per_atom": 0, "magnetic_order": "none"}, "notes_on_the_results": {"notes": ["The anisotropic transition temperature is from equations that let the gap vary over the Fermi surface, and follow the density of states away from the Fermi level. At a quarter of that temperature, the middle 90% of the states at the Fermi level have gaps of 0.026 to 0.036 meV, a spread of 31% of their mean. With a transition under 1 K, that spread is unsure, and isn't among the values.", "With an eighth of the points on the mesh for the Fermi surface, λ comes out within 1%, and the transition within 0.1 K. The full mesh's density of states is within 3% of the converged one. The phonons' own mesh wasn't refined. At q = (0, 0, 0.5), q = (0.5, 0, 0.5) and q = (0.5, 0.5, 0.5) in the reciprocal axes of the cell that is given, where a distortion would double the primitive cell, the phonons are merely interpolated, so an instability there could be missed."]}, "run_times": {"this_property": ["r²SCAN single point, 2 runs (36 atoms): 23 s (16 k-points) and 1.9 min (128 k-points) on 4 vCPUs (Intel Xeon 6975P-C).", "r²SCAN relaxation (36 atoms, 64 k-points, 4 steps): 62 s on 4 vCPUs (AMD EPYC 9R45).", "r²SCAN DFPT electron–phonon coupling with its ground state, Boltzmann resistivity and Eliashberg equations (36 atoms, 108 k-points, 4-point q-mesh, 2,048-point fine k- and q-mesh): 64 min on 60 vCPUs (AMD EPYC).", "Together these used 64 vCPU-hours."]}}